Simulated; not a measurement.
{"formula": "CuGaTe2", "space_group": "I-42d", "property": "point defect", "of": {"defect": "interstitial H"}, "method": {"name": "DD-RSH-CAM supercell at one k-point, with the atoms held where r²SCAN+rVV10 left them after a search in PBEsol, and corrected for its size", "program": "VASP 6.6.1, with our DFT code for the band gap and the permittivities, and pydefect 0.10.1 for the correction", "known_error": "Hydrogen's levels were 0.13 eV from measured ones on average in eight semiconductors."}, "notes": ["Charges from +1 to −3 were calculated, in a supercell of 48 atoms whose images lie 11.2 Å apart. There, at one mean-value k-point, away from Γ, VASP relaxed 15 defect structures with PBEsol, and then, with r²SCAN+rVV10, the best at each charge that the defect held. A relaxation stops, often at its first step in the second functional, once it is predicted to gain under 4 meV more in the first or 8 meV in the second, and that gain is counted. One that runs out of steps may have up to 50 meV left. The size correction (after Kumagai and Oba) uses a static permittivity of 13.0 to 13.7 by axis.", "Only its likeliest places were calculated, so a lower one may have been missed. Only the nearest neighbours are listed, so longer bonds may be left out.", "The remaining notes are on the crystal's structure and ground state.", "r²SCAN+rVV10 puts Cu's and Ag's filled d levels too high, so such a compound's gap is typically 0.6 to 1.1 eV too narrow, and can close.", "With spin–orbit coupling a gap in r²SCAN+rVV10 is usually too narrow, so it needn't be nearer the real one than the gap without."], "caution": "The crystal's structure or ground state is in some doubt; see the notes after the results.", "structure": {"cell": {"a": 5.998, "c": 11.964}, "sites": [["Cu", "4a", 0, 0, 0], ["Ga", "4b", 0, 0, 0.5], ["Te", "8d", 0.2383, 0.25, 0.125]], "relaxed_in": "r²SCAN+rVV10", "starting_structure": "a calculated one from the Materials Project"}, "values": {"host_band_gap_eV": 1.74, "stable_charges": [1, -1], "transition_levels": [{"charges": "+1/-1", "above_valence_band_eV": 0.67, "below_conduction_band_eV": 1.06}]}, "ground_state": {"method": "r²SCAN+rVV10", "program": "our DFT code", "energy_above_hull_meV_per_atom": 0, "magnetic_order": "none"}, "notes_on_the_results": {"notes": ["VASP then ran DD-RSH-CAM on five of the defect's structures and on the perfect cell, with the atoms held. Those are the states that were stable in r²SCAN or might become so, and the hybrid hasn't tested any other charge. The valence-band top is the perfect cell's highest level, moved by r²SCAN's step from its k-point to the true top, and the gap of 1.7 eV is DD-RSH-CAM's by our DFT code. These values leave out spin–orbit coupling, which narrows the ground state's gap by 0.19 eV. DD-RSH-CAM's share of exact exchange falls from 100% at short range to 9% at long range, which is the inverse of the crystal's electronic permittivity, and is half way between at 0.4 Å. In our tests DD-RSH-CAM gives Cu₂O its measured gap, but makes those of CuCl, CuBr and CuI 0.5 to 0.8 eV too wide.", "As the Fermi level rises through the gap, the defect's charge goes from +1 to −1. (+1/−1) lies 0.67 eV above the valence-band top and 1.06 eV below the conduction-band bottom. It takes more than one electron at once (negative U), and there the charge 0 lies 0.19 eV higher.", "Counting from the valence-band top, the study from r²SCAN+rVV10's energies, in HSE06's gap of 1.4 eV, has (+1/−1) at 0.54 eV. That puts (+1/−1) 0.85 eV below HSE06's conduction-band bottom.", "At a charge of +1, it has 1 Cu at 1.56 Å and 1 Te at 1.85 Å. At a charge of −1, it has 2 Ga at 1.71 to 1.86 Å.", "The remaining notes are on the crystal's structure and ground state.", "Learned potentials relaxed some other structures of this formula and put them higher, and DFT didn't calculate them, so one may still be lower."]}, "run_times": {"this_property": ["Our DFT code, r²SCAN DFPT permittivity and Born charges with their ground state (8 atoms, 200 k-points, further k-points of its own for the field's response): 4.6 min on 4 vCPUs (Intel Xeon Platinum 8259CL).", "Our DFT code, RPA@r²SCAN dielectric matrix at one q-point with its ground state (8 atoms, 4 k-points, 898 empty bands, 150 eV screening cutoff): 13 s on 16 vCPUs (AMD EPYC).", "Our DFT code, DD-RSH-CAM single point (8 atoms, 75 k-points): 51 s on 16 vCPUs (Intel Xeon).", "Our DFT code, DD-RSH-CAM's screened stand-in single point with band energies (8 atoms, 75 k-points, bands at 2 k-points): 47 s on 16 vCPUs (AMD EPYC).", "Our DFT code, r²SCAN single point, 2 runs (8 atoms): 7 s (75 k-points) and 12 s (200 k-points) on 4 vCPUs (AMD EPYC).", "Our DFT code, r²SCAN single point with band energies, 3 runs (8 atoms): from 9 s (147 k-points, bands at 3 k-points) to 21 s (147 k-points, bands at 70 k-points) on 4 vCPUs (AMD EPYC), summing to 39 s.", "Our DFT code, HSE06 single point with band energies (8 atoms, 75 k-points, bands at 2 k-points): 49 s on 16 vCPUs (AMD EPYC).", "Our DFT code, r²SCAN DFPT Γ-point phonons, permittivity and Born charges with their ground state (8 atoms, 147 k-points, further k-points of its own for the field's response): 54 s on 16 vCPUs (AMD EPYC).", "pydefect, finite-size charge corrections, 21 runs: 2 to 4 s each on 4 vCPUs, summing to 53 s.", "Its runs, timed or not, include those on the perfect crystal, and the semilocal search for the defect's structures."]}}